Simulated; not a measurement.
{"material": "amorphous In₅₄Zn₄₆ oxide", "family": "amorphous oxide semiconductors", "design": {"base": "Zn", "second": "In", "second_percent": 54, "third": null, "third_percent": 0, "fourth": null, "fourth_percent": 0}, "nominal_atomic_percent": {"In": 23.79, "O": 55.95, "Zn": 20.26}, "method": "One cell of this glass, which learned potentials quenched from the melt and DFT then relaxed. One cell's values scatter about the glass's. Springs kept the hot anions from pairing. So fast a quench leaves more disorder than a real glass has, and the composition may really crystallise or unmix. VASP then calculated the cells in r²SCAN+rVV10 at one k-point, without spin. A cell counts as relaxed if no force is over 0.15 eV/Å. A learned potential proposes how the ions follow a strain or a field, and directions in which it slides are pinned. That can leave one cell's modulus a fifth too high. The moduli are Voigt's averages, an upper bound. Neighbours are counted within 1.32 times the cation's usual distance to its three nearest anions, and their means are over the cations. The mean bond length averages each kind of bond's median. The formation energy is from the elements' crystals and molecules, whose runs had their own cutoff and k-meshes, with no correction. The electrons' responses are plain r²SCAN's. ε∞ is from our DFT code, by perturbation theory on a 3×3×3 mesh, with the cells as VASP had relaxed them. The ions' part of κ is VASP's, with Born charges from a finite field at one k-point. The spectrum is VASP's, of independent electrons on a 3×3×3 mesh, with the empty bands raised by HSE06's shift. Tauc's line is fitted where α is 30,000 to 200,000 per cm, and no gap is given where it ends well below the cells' lowest transitions. The index is at 633 nm, from our DFT code's ε∞, with that spectrum's dispersion.", "check_against_measurements": {"summary": "Against measurements on dense films and bulk glasses of oxides and oxynitrides, this method's mean error, and its root-mean-square error in a change, were: density 1% low and 5% (45 cases); Young's modulus 18% low and 21% (29 cases); index 1% high and 3% (34 cases); dielectric constant κ 3% low and 37% (76 cases); Tauc gap 13% low and 23% (31 cases, and 1 with no value). Over amorphous materials of all sorts, they were 1% high and 2% for 50 bond lengths, and 1% high and 13% for 53 coordination numbers. No formation energy or thermal conductivity was compared. Those cases had ε∞ from VASP's finite field at one k-point, so the index and κ with our DFT code's ε∞ haven't been compared with measurements.", "properties": {"density": {"bar": "met", "least_change_taken_as_resolved": "12%"}, "Young's modulus": {"bar": "missed, with an error in a change of 21% (23% among films), against a bar of 11% and 64% for predicting no change", "least_change_taken_as_resolved": "26%"}, "refractive index": {"bar": "missed, with an error in a change of 4.1% among films, against a bar of 3.5% and 19% for predicting no change", "least_change_taken_as_resolved": "7%"}, "dielectric constant κ": {"bar": "missed, with an error in a change of 37% (45% among films), against a bar of 15% and 90% for predicting no change", "least_change_taken_as_resolved": "57%"}, "mean bond length": {"bar": "missed, with an error in a change of 2.7% among films, against a bar of 2% and 22% for predicting no change", "least_change_taken_as_resolved": "4%"}, "mean coordination number": {"bar": "missed, with an error in a change of 13% (15% among films), against a bar of 10% and 69% for predicting no change", "least_change_taken_as_resolved": "17%"}}}, "atoms_in_the_cell": {"In": 24, "O": 57, "Zn": 21}, "density_g_per_cm3": 6.483, "youngs_modulus_gpa": 116.538, "mean_coordination": 5.067, "mean_bond_length_angstrom": 2.099, "formation_energy_ev_per_atom": -1.693, "static_dielectric_constant": 14.522, "refractive_index": 2.225, "bulk_modulus_gpa": 126.918, "shear_modulus_gpa": 43.259, "electronic_dielectric_constant": 4.594, "hse06_gap_between_levels_at_gamma_ev": 1.823, "failures": [], "structure_from_the_learned_potential": {"cubic_cell_side_angstrom": 10.92, "positions_angstrom": {"In": [[5.218, 6.531, 3.843], [9.129, 8.13, 9.317], [3.735, 9.963, 3.344], [7.291, 3.272, 7.239], [3.579, 4.901, 6.99], [7.202, 6.517, 6.309], [6.941, 1.136, 9.844], [10.84, 4.497, 2.099], [5.791, 6.207, 9.397], [6.561, 0.559, 5.869], [5.259, 3.581, 1.448], [10.42, 4.46, 5.996], [4.075, 1.285, 7.512], [7.853, 6.549, 1.226], [7.226, 9.145, 3.909], [7.857, 3.747, 3.614], [2.003, 7.265, 4.245], [1.985, 1.689, 1.646], [4.092, 8.458, 6.383], [2.973, 8.2, 9.428], [10.549, 2.675, 9.78], [3.495, 6.355, 1.163], [0.427, 7.771, 1.214], [5.971, 9.056, 0.866]], "O": [[1.92, 7.044, 10.883], [10.617, 9.118, 10.727], [0.522, 1.328, 0.302], [3.679, 7.815, 2.833], [9.837, 6.449, 1.831], [2.7, 9.182, 5.008], [5.917, 7.944, 5.329], [7.06, 4.757, 1.89], [7.62, 1.166, 7.786], [5.539, 2.328, 6.371], [4.255, 5.025, 2.64], [8.541, 4.976, 6.941], [7.324, 10.235, 2.043], [2.395, 6.058, 8.315], [7.675, 5.614, 10.242], [10.843, 10.484, 5.428], [9.687, 4.843, 4.021], [5.134, 10.326, 7.07], [2.965, 3.145, 8.087], [4.544, 4.853, 10.685], [5.721, 4.977, 7.632], [7.977, 8.352, 0.139], [7.312, 7.602, 8.182], [4.81, 7.545, 10.887], [5.569, 10.624, 4.156], [2.007, 8.68, 7.555], [9.599, 9.475, 7.867], [8.891, 0.568, 10.435], [3.206, 3.627, 5.178], [0.182, 2.503, 5.637], [5.949, 10.195, 10.004], [4.909, 1.692, 9.347], [8.613, 7.73, 5.006], [0.479, 6.385, 5.607], [1.324, 3.101, 2.998], [3.601, 6.443, 5.456], [9.993, 10.745, 2.356], [2.392, 0.965, 6.4], [2.107, 0.438, 3.31], [1.615, 5.866, 2.582], [8.525, 3.263, 9.372], [6.554, 7.611, 2.535], [2.666, 10.18, 10.05], [4.59, 10.611, 1.541], [3.628, 2.342, 0.683], [8.218, 10.529, 5.172], [10.442, 6.589, 8.823], [4.658, 7.752, 8.259], [0.434, 4.25, 0.02], [0.432, 8.296, 3.247], [0.132, 3.975, 8.054], [5.936, 2.574, 3.264], [6.646, 2.179, 0.687], [9.211, 3.138, 1.806], [6.42, 5.031, 4.811], [8.152, 2.464, 5.318], [0.22, 1.026, 8.553]], "Zn": [[7.929, 3.698, 0.325], [9.714, 1.376, 1.378], [1.199, 2.335, 7.4], [4.143, 0.347, 10.647], [9.116, 5.141, 8.86], [1.502, 10.171, 6.464], [3.756, 3.294, 9.837], [9.317, 0.346, 8.4], [9.436, 9.196, 6.012], [0.4, 10.244, 3.565], [1.081, 5.374, 9.538], [6.148, 0.828, 2.396], [1.88, 1.983, 4.729], [0.794, 10.643, 10.023], [8.975, 9.942, 0.882], [5.107, 3.405, 4.788], [6.096, 9.162, 8.406], [0.893, 7.077, 7.389], [9.649, 1.17, 5.3], [2.603, 4.469, 3.559], [9.974, 6.834, 3.973]]}}, "structure_relaxed_by_dft": {"cubic_cell_side_angstrom": 10.889, "positions_angstrom": {"In": [[5.198, 6.502, 3.837], [9.11, 8.11, 9.293], [3.732, 9.933, 3.339], [7.267, 3.267, 7.227], [3.566, 4.892, 6.98], [7.181, 6.496, 6.293], [6.938, 1.136, 9.814], [10.799, 4.482, 2.101], [5.782, 6.195, 9.37], [6.544, 0.571, 5.847], [5.241, 3.559, 1.447], [10.385, 4.448, 5.974], [4.06, 1.284, 7.5], [7.82, 6.525, 1.222], [7.202, 9.11, 3.903], [7.829, 3.731, 3.602], [1.991, 7.244, 4.239], [1.974, 1.667, 1.634], [4.081, 8.443, 6.366], [2.973, 8.178, 9.404], [10.522, 2.662, 9.737], [3.485, 6.332, 1.157], [0.421, 7.745, 1.212], [5.956, 9.038, 0.862]], "O": [[1.913, 7.027, 10.854], [10.593, 9.089, 10.693], [0.514, 1.331, 0.287], [3.658, 7.79, 2.822], [9.801, 6.43, 1.814], [2.68, 9.155, 4.994], [5.897, 7.923, 5.314], [7.02, 4.744, 1.889], [7.606, 1.143, 7.753], [5.513, 2.331, 6.367], [4.235, 5.002, 2.636], [8.519, 4.967, 6.924], [7.315, 10.198, 2.046], [2.397, 6.042, 8.301], [7.658, 5.585, 10.207], [10.812, 10.457, 5.417], [9.651, 4.828, 4.007], [5.115, 10.301, 7.05], [2.945, 3.136, 8.07], [4.541, 4.848, 10.66], [5.706, 4.963, 7.611], [7.947, 8.319, 0.134], [7.306, 7.584, 8.155], [4.796, 7.527, 10.861], [5.555, 10.591, 4.15], [2.003, 8.659, 7.547], [9.621, 9.429, 7.842], [8.88, 0.553, 10.403], [3.175, 3.619, 5.184], [0.17, 2.497, 5.606], [5.941, 10.17, 9.974], [4.924, 1.713, 9.314], [8.581, 7.702, 4.991], [0.482, 6.365, 5.588], [1.31, 3.084, 2.975], [3.591, 6.424, 5.441], [9.973, 10.727, 2.359], [2.399, 0.954, 6.371], [2.118, 0.434, 3.294], [1.601, 5.848, 2.57], [8.484, 3.225, 9.332], [6.523, 7.583, 2.528], [2.671, 10.163, 10.02], [4.58, 10.589, 1.539], [3.609, 2.35, 0.677], [8.195, 10.497, 5.152], [10.42, 6.577, 8.808], [4.653, 7.724, 8.232], [0.38, 4.253, 0.019], [0.425, 8.272, 3.236], [0.118, 3.972, 8.032], [5.913, 2.565, 3.265], [6.634, 2.158, 0.698], [9.163, 3.135, 1.81], [6.408, 5.013, 4.8], [8.117, 2.462, 5.306], [0.23, 1.021, 8.507]], "Zn": [[7.902, 3.697, 0.314], [9.666, 1.379, 1.37], [1.201, 2.331, 7.354], [4.144, 0.373, 10.617], [9.107, 5.116, 8.838], [1.488, 10.147, 6.469], [3.752, 3.296, 9.801], [9.302, 0.335, 8.346], [9.417, 9.163, 5.99], [0.418, 10.216, 3.562], [1.088, 5.369, 9.531], [6.151, 0.832, 2.39], [1.867, 1.963, 4.709], [0.789, 10.61, 9.981], [8.962, 9.894, 0.891], [5.075, 3.397, 4.781], [6.092, 9.142, 8.375], [0.879, 7.062, 7.373], [9.61, 1.16, 5.264], [2.587, 4.444, 3.551], [9.94, 6.819, 3.954]]}}, "run_times": ["melt and quench on the learned potential PET-MAD-S 1.6, 6 runs (100 to 102 atoms): 5,627 to 13,929 s each on 4 vCPUs (AMD EPYC, Intel Xeon).", "r²SCAN response to a field in our DFT code, 4 runs (100 to 102 atoms): 29 to 33 s each on one H100."]}